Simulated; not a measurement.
{"formula": "CaCu", "space_group": "Pnma", "property": "optical response and colour of a metal", "method": {"name": "r²SCAN", "program": "dft", "known_error": "In our tests on 21 metals, its reflectance near 633 nm missed the measured one by 4 percentage points in the median, but by 19 to 28 in copper, TiN and AuAl₂, and in an earlier test by 38 in VN."}, "notes": ["The spectrum is that of independent particles, without local fields or spin–orbit coupling. The free electrons' damping isn't calculated, but taken as 0.1 eV. The transitions between bands are smeared by 0.1 eV, and their lifetimes, which would smooth peaks and dips, are left out.", "A reflectance is a flat surface's at normal incidence, and the colour is that of its mirror reflection in daylight. They and ε are means over polarisations. The film is free-standing and has that mean ε, and the sunlight is AM1.5G. The sphere is far smaller than the wavelength, and a value for a range is a mean over photon energy.", "r²SCAN puts the filled d bands of Cu too high, so any transitions from them begin too low, in a true metal by some tenths of an eV.", "The lowest plasmon is taken as the first energy at which ε₁ rises through zero with an ε₂ under 2, or under 5 if that zero is sharp. The strongest peak of energy loss can lie far higher. Over 8 eV ε₁ often grazes zero, so the plasmon can be many eV wide, and another zero could have counted. Its energy hasn't been tested against measurement.", "The remaining notes are on the crystal's structure and ground state.", "A crystal with this formula and space group has been made, but this one began from another, predicted structure, and needn't have the same arrangement of atoms."], "structure": {"cell": {"a": 7.74, "b": 4.221, "c": 5.772}, "sites": [["Ca", "4c", 0.1797, 0.25, 0.1234], ["Cu", "4c", 0.0281, 0.25, 0.6]], "relaxed_in": "r²SCAN", "starting_structure": "a calculated one from the Open Quantum Materials Database"}, "values": {"unscreened_plasma_energy_of_free_electrons_eV": 4.5, "least_unscreened_plasma_energy_over_polarisations_eV": 3.59, "polarisation_of_plasmon_and_onset": "along b", "lowest_plasmon_eV": 8.91, "interband_onset_eV": null, "reflectance_percent": {"450 nm": 53, "550 nm": 72, "633 nm": 69, "650 nm": 69}, "permittivity_at_633_nm": {"ε1": -10, "ε2": 10}, "interband_ε2": {"0.5 eV": 62, "0.75 eV": 56, "1 eV": 29, "1.25 eV": 19, "1.5 eV": 16, "2 eV": 9.8, "3 eV": 4.6, "5 eV": 2.7}, "plasmonic_quality_−ε1/ε2_at_633_nm": 1.0, "colour_CIELAB": {"L*": 87, "a*": -6, "b*": 14, "C*": 15}, "sunlight_absorbed_by_an_opaque_piece_percent": 31, "daylight_through_a_10_nm_film_percent": 44, "width_of_hyperbolic_range_eV": 0.0, "absorption_of_a_small_sphere_in_water_um2_per_um3": {"400 to 700 nm": 38, "700 to 1350 nm": 5.3}, "mean_interband_ε2_from_800_to_2500_nm": 35}, "ground_state": {"method": "r²SCAN", "program": "dft", "energy_above_hull_meV_per_atom": 0, "magnetic_order": "none"}, "notes_on_the_results": {"notes": ["The free electrons' plasma energy is 4.50 eV (4.6 along a, 5.2 along b and 3.6 along c). The plasmon is given for light polarised along b, where the crystal conducts best. With the transitions between bands, the lowest plasmon lies at 8.91 eV, where that polarisation's ε₁ rises through zero and ε₂, with the free electrons' part, is 1.0.", "For light polarised along b, the ε₂ of the transitions between bands is already over 1 at 0.3 eV, the lowest energy that is looked at, so no onset is given. A clear window, in which it stays under 1 just above the plasmon, is looked for only where the plasmon lies under 5 eV.", "At 633 nm, by axis, ε is −7.5 + 13i along a, −14 + 6.8i along b and −10 + 11i along c. Depending on the polarisation, it reflects 61% along a, 80% along b and 67% along c, a contrast of 19 points.", "The absorption of a small sphere of it in water has no strong, clear peak between 0.5 and 5 eV, but rises to 129 μm² per μm³ by 5 eV. The sphere's plasmon needs ε₁ near −3.5 and a small ε₂."]}, "run_times": {"this_property": ["r²SCAN single point with independent-particle optics (8 atoms, 320 k-points, 160-point k-mesh for the optics, 133 bands, k·p interpolation between the k-points): 2.8 min on 4 vCPUs (Intel Xeon)."]}}